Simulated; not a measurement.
{"formula": "Sc2Co5InB2", "space_group": "P4/mbm", "property": "magnetic ground state among collinear orders", "method": {"name": "r²SCAN", "program": "dft", "known_error": "On metals of V to Ni other than oxides and halides in our tests, it told rightly whether a magnet has a net moment or is an antiferromagnet in 82 of 96, made strong magnets' net moments 14% too large on average, and gave moments to 13 of 22 that have no magnetic order. Its competing phases and elements may have used any of our builds. Put on one zero, their energies agreed within 0.13 meV per atom in nine of ten, but about one magnetic run in fifty ended in another state."}, "notes": ["The moments are spins alone, and a site's is that within a sphere whose radius is about 0.4 of its atom's shortest bond.", "A label such as Co1 counts that element's sites, in the structure's order.", "Moments that are too large can reverse the polarisation's sign, as they do in iron.", "r²SCAN puts the magnetic metals Cr, Fe and Co too low in energy beside many of their compounds, so one that has been made can seem unstable, most of all where that element is among its competing phases.", "In our tests r²SCAN made most magnetic metals' net moments too large, a few by over half. A weak moment can be several times too large, and even a large one may not be real."], "caution": "Some of these results are doubtful; see the notes after them.", "values": {"magnetic_order": "ferrimagnetic", "kind_of_order_is_decided_in_this_method": false, "net_moment_μB_per_formula_unit": 0.22, "magnetisation_T": 0.021, "site_moments_μB": {"Sc": [0.01, -0.05], "Co1": 0.53, "Co2": [0.53, -0.62]}, "spin_polarisation_at_fermi_level_percent": -2, "list_of_orders": [{"order": "the ground state's order (spins opposed in half of the Co1–Co2 pairs at 2.46 Å, half of the Co2–Co2 pairs at 4.46 Å and none of the Co1–Co1 pairs at 6.28 Å)", "energy_meV_per_magnetic_atom": -14.4}, {"order": "spins opposed in half of the Co1–Co2 pairs at 2.46 Å, half of the Co2–Co2 pairs at 4.46 Å and all of the Co1–Co1 pairs at 6.28 Å", "energy_meV_per_magnetic_atom": -14.2}, {"order": "spins opposed in 5/8 of the Co1–Co2 pairs at 2.46 Å, 3/4 of the Co2–Co2 pairs at 4.46 Å and none of the Co1–Co1 pairs at 6.28 Å", "energy_meV_per_magnetic_atom": -14.1}, {"order": "spins opposed in all of the Co1–Co2 pairs at 2.46 Å, all of the Co2–Co2 pairs at 4.46 Å and all of the Co1–Co1 pairs at 6.28 Å", "energy_meV_per_magnetic_atom": -10.3}, {"order": "parallel spins (0.3 μB on Co)", "energy_meV_per_magnetic_atom": 0}]}, "structure": {"cell": {"a": 8.898, "c": 2.984}, "sites": [["Sc", "4g", 0.1765, 0.6765, 0], ["Co", "2c", 0, 0.5, 0.5], ["Co", "8j", 0.0698, 0.2321, 0.5], ["In", "2a", 0, 0, 0], ["B", "4g", 0.3817, 0.8817, 0]], "relaxed_in": "r²SCAN", "starting_structure": "a calculated one from the Alexandria database"}, "ground_state": {"method": "r²SCAN", "program": "dft", "energy_above_hull_meV_per_atom": 10}, "notes_on_the_results": {"notes": ["Another order lies about as low in the rougher runs, and the net moment is small, so the kind of order isn't decided.", "By their coarse meshes of k-points, the list's energies can be several meV off.", "The polarisation is averaged over about 0.1 eV, and is negative since it favours the minority spin.", "Spins are opposed in half of the Co1–Co2 pairs at 2.46 Å and in all of the Co2–Co2 pairs at 2.49 Å.", "This is the lowest state found from 81 collinear starts. The list's distances and energies, per Co, are from rougher runs with fewer k-points, on the structure relaxed from parallel spins. With the two compared states relaxed and with the full k-points, this state lies 14.1 meV per Co below parallel spins. The list leaves out further states, from −13.8 up."]}}